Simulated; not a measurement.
{"formula": "NaCaBeF5", "space_group": "C2/c", "property": "band gap", "method": {"name": "HSE06, without phonons or spin–orbit coupling, but for the values that name the coupling", "program": "dft"}, "values": {"band_gap_eV": 8.88, "gap_type": "direct", "valence_top_at": "Γ", "conduction_bottom_at": "Γ", "least_direct_gap_eV": 8.88, "band_gap_with_spin_orbit_eV": 8.88}, "structure": {"cell": {"a": 6.689, "b": 8.897, "c": 7.789, "beta": 110.99}, "sites": [["Na", "4e", 0, 0.3508, 0.25], ["Ca", "4a", 0, 0, 0], ["Be", "4e", 0, 0.6827, 0.25], ["F", "4e", 0, 0.1074, 0.25], ["F", "8f", 0.1266, 0.2127, 0.6641], ["F", "8f", 0.1502, 0.4241, 0.9001]], "relaxed_in": "r²SCAN", "starting_structure": "a calculated one from the Alexandria database"}, "ground_state": {"method": "r²SCAN", "program": "dft", "energy_above_hull_meV_per_atom": 63, "band_gap_eV": 7.5, "magnetic_order": "none"}, "notes_on_the_results": {"notes": ["Spin–orbit coupling doesn't change the gap in r²SCAN on this structure, and so is taken not to change HSE06's."], "on_the_method": {"known_error": "In our tests on 19 halides to which it gave over 6 eV, HSE06 was 2 eV narrower than the measured gap on average."}}, "run_times": {"this_property": ["HSE06 single point with band energies (16 atoms, 30 k-points, bands at 4 k-points): 16 s on 16 vCPUs (Intel Xeon).", "r²SCAN+SOC single point with band energies (16 atoms, 45 k-points, with a search for the band edges over many further k-points): 27 s on 16 vCPUs (Intel Xeon).", "Together these used 11 vCPU-minutes.", "Of these, the runs added for a study of the band edges with spin–orbit coupling (methods run: r²SCAN+SOC) used 7.2 vCPU-minutes.", "A calculation may also rest on runs that weren't added for it."]}}